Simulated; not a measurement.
{"formula": "Cu2WTe4", "space_group": "I-42m", "property": "large polarons", "method": {"name": "r²SCAN+rVV10, by Fröhlich's model and Feynman's solution of it, from the band masses, the Born charges and the vibrations at Γ, with the response to a field in r²SCAN", "program": "dft", "known_error": "In our tests on six simple semiconductors and halides, the electrons' coupling lay within 20% of the value that follows from measurements in five (listed by Devreese, arXiv:cond-mat/0004497) and was half of it in CuCl (whose measured phonon we took from memory), and holes, edges of d or f bands and compounds of Pb, Bi or Po weren't tested."}, "notes": ["Spin–orbit coupling is left out. Where an edge is made of the levels of W or Te, other than s levels, it can change that carrier's mass severalfold, and the other values change with the mass.", "Masses are in electron masses, at the polar phonons' energy from each band edge, and α is the Fröhlich coupling. The model leaves out short-range forces, which can trap a carrier whatever its α.", "Here k is in the reciprocal vectors of the cell that is given.", "The remaining notes are on the crystal's structure and ground state.", "r²SCAN+rVV10 puts Cu's and Ag's filled d levels too high, so such a compound's gap is typically 0.6 to 1.1 eV too narrow, and can close.", "With spin–orbit coupling a gap in r²SCAN+rVV10 is usually too narrow, so it needn't be nearer the real one than the gap without."], "caution": "Some of these results are doubtful; see the notes after them.", "structure": {"cell": {"a": 5.728, "c": 11.866}, "sites": [["Cu", "4c", 0, 0.5, 0], ["W", "2a", 0, 0, 0], ["Te", "8i", 0.2509, 0.2509, 0.1326]], "relaxed_in": "r²SCAN+rVV10", "starting_structure": "a calculated one from the Alexandria database"}, "values": {"electron_frohlich_coupling": null, "electron_polaron_binding_meV": null, "electron_polaron_mass_m_e": null, "hole_frohlich_coupling": 0.089, "hole_polaron_binding_meV": 1.4, "hole_polaron_mass_m_e": 0.62, "mean_longitudinal_polar_phonon_meV": 16}, "ground_state": {"method": "r²SCAN+rVV10", "program": "dft", "energy_above_hull_meV_per_atom": 34, "magnetic_order": "none"}, "notes_on_the_results": {"notes": ["ε∞ is 10.55 and ε₀ is 11.0, and 1/ε∞ − 1/ε₀, as a mean over directions, is 0.00386. The longitudinal polar modes that screen most lie between 9 and 30 meV. One mean stands for them only roughly.", "Electrons, at the zone-boundary point k = (0, 0, 1): the conductivity mass is 0.80, and α uses ⟨√m⟩² = 0.86. Summed over the polar modes, α is 0.11, and with a mean phonon of 17 meV the length √(ħ/2mω) is 16.3 Å. The polaron is bound by 1.8 meV, and its mass is 0.81. None of these numbers for the electrons counts as a value, since in r²SCAN+rVV10 another valley at a point near k = (0, 0, 0.22), or a flat stretch of the band, lies within 0.05 eV of their edge, and the model leaves that out.", "Holes, at the zone-boundary point k = (0.5, 0.5, 0): the conductivity mass is 0.61, and α uses ⟨√m⟩² = 0.61, over 2 bands. Summed over the polar modes, α is 0.09, and with a mean phonon of 16 meV the length √(ħ/2mω) is 19.7 Å. The polaron is bound by 1.4 meV, and its mass is 0.62. With the band's anisotropy, the coupling is taken to add to the polaron's mass as α = 0.13 would in a round band. By direction and band, the masses run from about 0.33 to 7.5 or more, so one mass stands for them only roughly.", "With so narrow a calculated gap, ε∞ and a light band's mass can be far off, and the polarons' values with them.", "The remaining notes are on the crystal's structure and ground state.", "An estimate puts this formula's other structure higher. It rests on a stored DFT result in the DFT code's r²SCAN+rVV10."]}, "run_times": {"this_property": ["r²SCAN+rVV10 finite-difference Γ-point phonons with their ground state (7 atoms, 147 k-points): 94 s on 16 vCPUs (Intel Xeon).", "r²SCAN DFPT permittivity and Born charges with their ground state (7 atoms, 147 k-points, further k-points of its own for the field's response): 31 s on 16 vCPUs (Intel Xeon).", "r²SCAN+rVV10 single point with band energies, 5 runs (7 atoms, 147 k-points): from 15 s (bands at 3 k-points) to 22 s (bands at 42 k-points) on 4 vCPUs (Intel Xeon), summing to 94 s.", "Together these used 40 vCPU-minutes."]}}